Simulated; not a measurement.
{"formula": "BaSrGe", "space_group": "Pnma", "property": "orbital make-up of the electronic states", "method": {"name": "r²SCAN, with Löwdin's projections of the states", "program": "our DFT code", "known_error": "In our tests on 61 crystals, our DFT code and VASP agreed within 0.05 eV on a centre and 1 point on a share nine times in ten, but another choice of orbitals often changes a share by 10 to 60% of itself, and typically moves a centre by 0.1 eV, or by 0.3 for an early metal's d and 0.7 for a metal's p."}, "notes": ["Our DFT code projects the states on free atoms' orbitals, made orthogonal by Löwdin's method, and our own script averages over energy, so counts and shares are approximate.", "A shell's centre is the mean energy of the middle 80% of its filled states, over all its element's atoms, and its marks are the means around their 10% and 90% points. Its count includes its share of the bonds, so a formally empty shell has one too.", "Energies are from the valence-band top, and states are counted down to −17 eV. A shell may have gaps between its marks, so its centre is a mean and needn't be a level. Weight in a distant band can pull a mark far out, and the centre too.", "The shares of the highest filled and the lowest empty state are means over any states that are degenerate with them. Those within 0.3 eV can differ, since a flatter band nearby can outweigh that state.", "The rest of the states lies in shells that aren't named, such as most elements' outer s, or in no orbital, as between the atoms. Most metals' empty p shells aren't projected on, so their neighbours' counts and shares take in part of that weight.", "The empty d shells of Ba and Sr are projected on for the shares, and not for the counts.", "The d shells of Ba and Sr are wide enough to take in part of the neighbours' states, so their weight in the filled states can be too high.", "These states are calculated without spin–orbit coupling, which would split Ba 5p."], "caution": "The crystal's structure or ground state is in some doubt; see the notes after the results.", "structure": {"cell": {"a": 8.626, "b": 5.272, "c": 9.626}, "sites": [["Ba", "4c", 0.0257, 0.25, 0.1753], ["Sr", "4c", 0.1447, 0.25, 0.5796], ["Ge", "4c", 0.2671, 0.25, 0.8978]], "relaxed_in": "r²SCAN", "starting_structure": "a calculated one from the Open Quantum Materials Database"}, "values": {"filled_shells": {"Ba 5p": {"electrons_per_atom": 6.0, "centre_eV": -14.15, "lower_mark_eV": -14.3, "upper_mark_eV": -14.0}, "Ge 4s": {"electrons_per_atom": 1.7, "centre_eV": -7.19, "lower_mark_eV": -7.4, "upper_mark_eV": -6.9}, "Ge 4p": {"electrons_per_atom": 4.4, "centre_eV": -0.95, "lower_mark_eV": -1.9, "upper_mark_eV": -0.5}}, "shares_within_0.3_eV_of_the_valence_band_top_percent": {"Ge 4p": 74, "Sr 4d": 12, "Ba 5d": 9, "the rest": 6}, "shares_within_0.3_eV_of_the_conduction_band_bottom_percent": {"Ba 5d": 56, "Sr 4d": 23, "Ge 4p": 12, "Ge 4s": 1, "the rest": 8}, "shares_of_the_highest_filled_state_percent": {"Ge 4p": 89, "Sr 4d": 6, "the rest": 5}, "shares_of_the_lowest_empty_state_percent": {"Ba 5d": 63, "Sr 4d": 23, "Ge 4p": 2, "Ge 4s": 1, "the rest": 10}}, "ground_state": {"method": "r²SCAN", "program": "our DFT code", "energy_above_hull_meV_per_atom": 0, "magnetic_order": "none"}, "notes_on_the_results": {"notes": ["The highest energy at which Ba 5p holds most of the states is −13.98 eV, and the next band begins 6.30 eV above that.", "The remaining notes are on the crystal's structure and ground state.", "Learned potentials relaxed some other structures of this formula and put them higher, and DFT didn't calculate them, so one may still be lower.", "In r²SCAN, a gap as narrow as this crystal's is often half the real one, or less."]}, "run_times": {"this_property": ["Our DFT code, r²SCAN single point with density of states, 2 runs (12 atoms, 72 k-points, 462-point k-mesh for the density of states): 31 to 32 s each on 16 vCPUs (AMD EPYC).", "Of these, the runs added for the analysis of the shells (methods run: r²SCAN) used 8.3 vCPU-minutes.", "Of these, the runs added for the analysis of the band edges (methods run: r²SCAN) used 8.5 vCPU-minutes.", "A calculation may also rest on runs that weren't added for it."]}}